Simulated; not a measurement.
{"formula": "La5Co2Ag2", "space_group": "Cmce", "property": "relaxed structure and formation energy", "method": {"name": "r²SCAN", "program": "dft", "known_error": "On magnetic metals in our tests, it missed measured formation enthalpies by 0.08 eV per atom and volumes by 2% on average. Its competing phases and elements may have used any of our builds. Put on one zero, their energies agreed within 0.13 meV per atom in nine of ten, but about one magnetic run in fifty ended in another state."}, "notes": ["A learned potential took the relaxation's first steps, and DFT finished it. No distortion of lower symmetry was looked for, except any that an order of spins or orbitals brings, so the crystal may be unstable against one.", "The hull is built from a list of measured and predicted phases of these elements, in the same method. Most of those were relaxed by a learned potential and then loosely by DFT, which in a few left the potential's cell as it was.", "In our tests the cohesive energies of 22 transition metals missed by 0.4 eV per atom on average, and a compound carries its elements' errors in proportion.", "The states at the Fermi level are averaged over about 0.1 eV.", "A label such as La1 counts that element's sites, in the structure's order.", "The formation energy is relative to double hcp La, ferromagnetic fcc Co (lower in r²SCAN than its usual form) and fcc Ag.", "Our list of phases has no other structure of this formula, so none was compared.", "r²SCAN puts the magnetic metals Cr, Fe and Co too low in energy beside many of their compounds, so one that has been made can seem unstable, most of all where that element is among its competing phases. In our tests, the formation energies of CoSb, Co₂P, Zr₂Co, HfCo₂, FeGe, FeSi and Cr₃Si lay about 0.1 to 0.2 eV per atom above measured ones, but those of Pt's alloys with Cr or Fe (CrPt₃, FePt, FePt₃ and Fe₃Pt) lay about as far below.", "r²SCAN can give a metal moments that are too large, or that the real one lacks, and can choose the wrong order."], "values": {"formation_energy_eV_per_atom": -0.04, "energy_above_hull_meV_per_atom": 115, "cohesive_energy_eV_per_atom": 3.91, "band_gap_eV": 0.0, "states_at_fermi_level_per_eV_per_atom": 0.8, "unenhanced_sommerfeld_coefficient_mJ_per_K2_per_mol_of_atoms": 1.89, "density_g_per_cm3": 7.14, "volume_Å3_per_atom": 26.57, "magnetic_order": "antiferromagnetic", "kind_of_order_is_decided_in_this_method": true, "net_moment_μB_per_formula_unit": 0.0, "dimensions_of_bonding": 3, "is_polar": false, "nearest_neighbours_Å": {"La–Co": 2.89, "La–Ag": 3.23}, "neighbours": {"La1": "4 Co (2 at 2.95 and 2 at 3.01 Å), 8 La at 3.46 Å and 2 Ag at 3.53 Å", "La2": "3 Co (1 at 2.89, 1 at 3.05 and 1 at 3.07 Å), 3 Ag (1 at 3.23 and 2 at 3.24 Å) and 8 La at 3.46 to 4.03 Å", "Co": "8 La at 2.89 to 3.07 Å and 1 Co at 2.92 Å", "Ag": "7 La (2 at 3.23, 4 at 3.24 and 1 at 3.53 Å)"}, "shortest_distances_of_other_pairs_Å": {"Ag–Ag": 3.97}, "lowest_mixture_of_other_formulas": [{"formula": "La3CoAg", "space_group": "Pnma", "share_of_atoms": 0.556, "formation_energy_eV_per_atom": -0.143, "structure_is_by_analogy": true}, {"formula": "LaCo", "space_group": "P6_3/mmc", "share_of_atoms": 0.222, "formation_energy_eV_per_atom": -0.07, "structure_is_from": "our own calculations"}, {"formula": "LaAg", "space_group": "Pnma", "share_of_atoms": 0.222, "formation_energy_eV_per_atom": -0.268, "structure_is_by_analogy": true}], "energy_above_that_mixture_meV_per_atom": 115}, "structure": {"cell": {"a": 16.334, "b": 7.628, "c": 7.678}, "sites": [["La", "4a", 0, 0, 0], ["La", "16g", 0.1207, 0.169, 0.3305], ["Co", "8f", 0, 0.1371, 0.6327], ["Ag", "8d", 0.2161, 0, 0]], "relaxed_in": "r²SCAN", "before_relaxation": {"source": "a calculated one from the Alexandria database", "space_group": "Cmce", "cell": {"a": 16.278, "b": 7.666, "c": 7.694}, "sites": [["La", "4a", 0, 0, 0], ["La", "16g", 0.1197, 0.1724, 0.328], ["Co", "8f", 0, 0.1312, 0.6282], ["Ag", "8d", 0.2168, 0, 0]]}}, "run_times": {"relaxation_and_ground_state": ["The learned potential PET-OMat, first guess at the structure, which DFT may not use (18 atoms): 8 s on 4 vCPUs (AMD EPYC).", "r²SCAN single point, 4 runs (18 atoms): from 64 s (90 k-points, light settings) to 2.7 min (3×3×3 k-mesh, spin-polarised) on 4 vCPUs (Intel Xeon), summing to 6.6 min.", "r²SCAN single point, 14 runs: from 18 s (18 atoms, 90 k-points, spin-polarised, light settings) to 14 min (36 atoms, 72 k-points, spin-polarised, light settings) on 16 vCPUs, summing to 40 min.", "r²SCAN relaxation, 4 runs (18 atoms, 90 k-points): from 41 s (5 steps) to 1.8 min (spin-polarised, 4 steps) on 16 vCPUs (Intel Xeon), summing to 5.5 min.", "r²SCAN single point with band energies (18 atoms, 200 k-points, bands at 169 k-points, spin-polarised): 3.7 min on 16 vCPUs (Intel Xeon).", "Together these used 14 vCPU-hours."]}}